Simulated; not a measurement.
{"formula": "HoRh2B2C", "space_group": "I4/mmm", "property": "phonon-limited electrical resistivity", "method": {"name": "Harmonic phonons and their coupling to the electrons by linear response in r²SCAN, without spin–orbit coupling, and then the Boltzmann equation, whose result our own script scales to the converged plasma energy", "program": "our DFT code", "known_error": "In our tests it gave 0.35 to 1.6 times the measured resistivities of 37 compounds, and typically 0.85 times, but no crystal in those tests has 4f moments."}, "notes": ["The mesh of phonons stands for a supercell 11 Å wide. The electrons' smearing of 0.4 eV, with which the phonons were calculated, can hide a weak charge-density wave. For the sums over the Fermi surface, the phonons and their coupling were interpolated onto a much denser mesh.", "The resistivity that is given without an axis is the inverse of the conductivity's mean over directions, the mean free path is a mean too, and the plasma energy a root mean square.", "The 4f moments of Ho, which would scatter the carriers too, are left out.", "In our tests on 20 superconductors, λ in r²SCAN was typically 1.5 times the value inferred from experiment.", "The remaining notes are on the crystal's structure and ground state.", "Ho is calculated as trivalent, with its 4f electrons held in the core, so their moment and levels are left out. Its PAW file is pslibrary's, regenerated with an added f projector that was set by agreement with VASP."], "caution": "Some of these results are doubtful; see the notes after them.", "values": {"resistivity_300K_microohm_cm": 19, "resistivity_by_axis_300K_microohm_cm": {"a": 18, "c": 22}, "resistivity_rise_300K_percent_per_K": 0.4, "resistivity_77K_microohm_cm": 2.6, "resistivity_of_8nm_wire_along_best_of_three_axes_300K_microohm_cm": 31, "current_weighted_mean_free_path_300K_nm": 7.8, "drude_lifetime_300K_fs": 11, "electronic_thermal_conductivity_by_wiedemann_franz_300K_W_per_m_K": 38, "plasma_energy_eV": 4.7, "plasma_energy_by_axis_eV": {"a": 4.9, "c": 4.4}, "root_mean_square_fermi_speed_1e6_m_per_s": 0.56, "states_of_both_spins_at_fermi_level_per_eV_per_atom": 0.34, "electron_phonon_coupling_lambda": 0.41, "transport_electron_phonon_coupling": 0.43, "phonon_energy_below_which_half_of_the_transport_coupling_lies_meV": 19, "phonon_energy_below_which_half_of_the_resistivity_at_77K_lies_meV": 11}, "structure": {"cell": {"a": 3.755, "c": 10.338}, "sites": [["Ho", "2a", 0, 0, 0], ["Rh", "4d", 0, 0.5, 0.25], ["B", "4e", 0, 0, 0.3557], ["C", "2b", 0, 0, 0.5]], "relaxed_in": "r²SCAN", "starting_structure": "a calculated one from the Materials Project"}, "ground_state": {"method": "r²SCAN", "program": "our DFT code", "energy_above_hull_meV_per_atom": 3, "magnetic_order_without_4f_moments": "none"}, "notes_on_the_results": {"notes": ["In μΩ cm, the resistivity is 1207 times the transport coupling, λ_tr, over the square of the plasma energy in eV, times 0.87 for how fully 300 K excites the phonons, and times 0.94 for the rest: the current favours the states that scatter least, and the bands change within kT of the Fermi level. The rise with temperature and the value at 77 K are by Ziman's formula, which at 77 K lay 10 to 80% above the full Boltzmann equation in our tests.", "The wire is a square one along a, the best of three directions at right angles, whose walls scatter every electron diffusely. Wires in other directions may differ: in our two tests on cubic metals, they gave up to 7% more in NiAl, and about twice as much in ReO₃.", "The mean free path isn't scaled to the converged plasma energy, and its convergence with the mesh for the Fermi surface wasn't checked. With an eighth of the points on the mesh for the Fermi surface, the resistivity comes out 1% lower, and the wire's differs by 1%. The full mesh's density of states is within 3% of the converged one. The phonons' own mesh wasn't refined. The phonons were calculated directly at none of the wavevectors that would double the primitive cell, so an instability there could be missed."]}, "run_times": {"this_property": ["Our DFT code, r²SCAN single point, 2 runs (6 atoms): 8 s (147 k-points) and 18 s (1,200 k-points) on 4 vCPUs (Intel Xeon).", "Our DFT code, r²SCAN relaxation (6 atoms, 512 k-points, 5 steps): 18 s on 4 vCPUs (Intel Xeon).", "Our DFT code, r²SCAN DFPT electron–phonon coupling with its ground state, Boltzmann resistivity and Eliashberg equations (6 atoms, 9×9×9 k-mesh, 3×3×3 q-mesh, 22×22×22 fine k- and q-mesh): 15 min on 60 vCPUs (Intel Xeon).", "Together these used 15 vCPU-hours."]}}